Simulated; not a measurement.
{"formula": "C2H18N18", "space_group": "P-1", "property": "Bader charges", "method": {"name": "r²SCAN+rVV10, with Bader's analysis of the density", "program": "our DFT code", "known_error": "In our tests on over 100 crystals, our DFT code's and VASP's mean charges of an element differed by 0.01 e in the median, and by about 0.3 e at most, in perchlorates, where our DFT code's match a calculation with all the electrons."}, "notes": ["Sites are numbered by element in the order of the structure's list, and are given only where an element's atoms differ by 0.05 e or more.", "A Bader charge is not an oxidation state: in a salt it's usually smaller, and in an alloy it also counts how the atoms share the space.", "Our own script averages the atoms' charges, and gives any maximum of the density on a bond between two like atoms of a non-metal or metalloid to those atoms.", "The remaining notes are on the crystal's structure and ground state.", "In a crystal of molecules, the gap in r²SCAN+rVV10 was typically 35 to 45% narrower than by G₀W₀ in our tests."], "caution": "The crystal's structure or ground state is in some doubt; see the notes after the results.", "values": {"mean_charges_e": {"C": 1.46, "H": 0.45, "N": -0.61}, "charges_of_unlike_sites_e": {"H1": 0.44, "H2": 0.43, "H3": 0.42, "H4": 0.41, "H5": 0.41, "H6": 0.51, "H7": 0.51, "H8": 0.49, "H9": 0.42, "N1": -0.16, "N2": -0.71, "N3": -0.16, "N4": -0.77, "N5": -0.72, "N6": -0.79, "N7": -0.87, "N8": -0.53, "N9": -0.78}, "mean_basin_volumes_Å3": {"C": 5.5, "H": 3.1, "N": 13.5}}, "structure": {"cell": {"a": 4.477, "b": 8.404, "c": 9.209, "alpha": 108.27, "beta": 94.35, "gamma": 104.18}, "sites": [["C", "2i", 0.2381, 0.0536, 0.3868], ["H", "2i", 0.0482, 0.4816, 0.34], ["H", "2i", 0.1125, 0.6847, 0.3414], ["H", "2i", 0.1565, 0.6183, 0.9407], ["H", "2i", 0.2495, 0.8136, 0.0769], ["H", "2i", 0.2422, 0.1539, 0.0006], ["H", "2i", 0.4411, 0.6273, 0.1598], ["H", "2i", 0.4182, 0.4333, 0.1911], ["H", "2i", 0.4298, 0.3671, 0.6565], ["H", "2i", 0.4751, 0.8441, 0.8719], ["N", "2i", 0.0246, 0.2454, 0.3663], ["N", "2i", 0.0413, 0.9805, 0.251], ["N", "2i", 0.0881, 0.8965, 0.7591], ["N", "2i", 0.0957, 0.5598, 0.2739], ["N", "2i", 0.2306, 0.218, 0.4597], ["N", "2i", 0.3365, 0.7147, 0.0182], ["N", "2i", 0.4081, 0.564, 0.2426], ["N", "2i", 0.4086, 0.9581, 0.4361], ["N", "2i", 0.4427, 0.23, 0.0745]], "relaxed_in": "r²SCAN+rVV10", "starting_structure": "a measured one from the Crystallography Open Database"}, "ground_state": {"method": "r²SCAN+rVV10", "program": "our DFT code", "energy_above_hull_meV_per_atom": 263, "magnetic_order": "none"}, "notes_on_the_results": {"notes": ["The remaining notes are on the crystal's structure and ground state.", "Its volume ends 6% smaller than in the measured structure from which it began. The calculation leaves out thermal and zero-point expansion.", "Learned potentials relaxed some other structures of this formula and put them higher, and DFT didn't calculate them, so one may still be lower."]}, "run_times": {"this_property": ["Our DFT code, r²SCAN+rVV10 single point with Bader charges (38 atoms, 144 k-points): 15 s on 16 vCPUs (AMD EPYC)."]}}